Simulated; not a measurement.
{"formula": "AgCd2GaTe4", "space_group": "I-42m", "property": "vacancy", "of": {"defect": "Ag vacancy", "charge": 0}, "method": {"name": "r²SCAN+rVV10 supercell, relaxed in a fixed cell", "program": "dft", "known_error": "In 25 pure metals the vacancy's energy was 0.3 eV from the measured one on average and up to 1.1 eV off, and five vacancies other than O's in compounds with a gap were 0.2 to 1.1 eV too low; no alloy or metallic compound was checked, and of magnetic compounds only two oxides, whose O vacancies were 0.3 and 0.9 eV too high."}, "notes": ["It is in a supercell of 64 atoms that repeats every 12.8 Å.", "In the compound the chemical potential of Ag is at most its element's, and wherever it is lower, the vacancy costs less by as much.", "This functional tends to spread holes that may really be localised, with a distortion and a deep level, and no starting structure was made to localise a single one.", "Only the neutral defect was calculated, though in a crystal with a gap a charged one may cost less.", "The values leave out spin–orbit coupling.", "The remaining notes are on the crystal's structure and ground state.", "r²SCAN+rVV10 puts Cu's and Ag's filled d levels too high, so such a compound's gap is typically 0.6 to 1.1 eV too narrow, and can close.", "With spin–orbit coupling a gap in r²SCAN+rVV10 is usually too narrow, so it needn't be nearer the real one than the gap without."], "caution": "Some of these results are doubtful; see the notes after them.", "structure": {"cell": {"a": 6.424, "c": 12.54}, "sites": [["Ag", "2a", 0, 0, 0], ["Cd", "4d", 0, 0.5, 0.25], ["Ga", "2b", 0, 0, 0.5], ["Te", "8i", 0.2396, 0.2396, 0.3823]], "relaxed_in": "r²SCAN+rVV10", "starting_structure": "a guess, made by putting other elements into another crystal's structure, and relaxing or resizing it with learned potentials"}, "values": {"formation_energy_with_its_atom_put_in_its_element_eV": 0.67, "the_same_with_no_atom_moved_eV": 0.96, "element_as": "fcc Ag (space group Fm-3m)", "change_of_net_moment_muB": null}, "ground_state": {"method": "r²SCAN+rVV10", "program": "dft", "energy_above_hull_meV_per_atom": 6, "magnetic_order": "none"}, "notes_on_the_results": {"notes": ["Relaxing moves the nearest atoms: 4 Te by 0.20 Å inwards.", "It has no moment in this cell, where both spins share an odd number of electrons equally, though a lone vacancy would have at least one unpaired. The crystal's gap in r²SCAN+rVV10 is 0.96 eV, and the vacancy leaves 1.0 holes in the valence band or near it. Electrons or holes crowd the band of so small a cell, and an estimate of that, 0.13 eV, has been taken off the energy. Even so, the vacancy's energy can lie 0.5 eV from a lone one's.", "A learned potential (PET-OMat) gave DFT its first guess, and found no other low minimum by pushing the atoms around this vacancy."]}, "run_times": {"this_property": ["The learned potential PET-OMat, relaxations of a supercell with a vacancy (63 atoms, 1 defect position): 29 s on 16 vCPUs (AMD EPYC).", "r²SCAN+rVV10 relaxation in a fixed cell, 2 runs (9 k-points, 4 steps): 49 s (63 atoms) and 66 s (64 atoms) on 16 vCPUs (AMD EPYC).", "r²SCAN+rVV10 single point, 4 runs (63 atoms): from 33 s (9 k-points) to 68 s (3×3×3 k-mesh) on 16 vCPUs (AMD EPYC), summing to 3.7 min.", "r²SCAN+rVV10 single point (8 atoms, 72 k-points): 11 s on 4 vCPUs (AMD EPYC).", "Together these used 98 vCPU-minutes.", "Its runs, timed or not, include those on the perfect crystal, but not any shared ones behind its element's energy."]}}